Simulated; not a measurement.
{"material": "amorphous GeO₂", "defect": "Zr in place of Ge", "method": "These results are calculated by density functional theory, in the hybrid HSE06 unless a key names another functional. The film is modelled by 6 periodic cells, with no surface, which were chosen from 11 for a low energy and a wide gap. First the learned potential PET-MAD-S 1.6 quenched them from the melt at about 60 K/ps, with springs to keep hot anions from pairing. r²SCAN then aged each by keeping whichever of over 100 local disturbances lowered it, and r²SCAN+rVV10 relaxed it to zero stress. Plain r²SCAN then relaxed its atoms once more. Each site is a random Ge atom of a cell. The film only relaxes about the defect, and isn't melted or annealed with it, so an impurity that was there during growth may be bonded otherwise. Our plane-wave PAW DFT code relaxed each charge at fixed volume and spin, first in r²SCAN (500 eV) from distorted starts and from the neighbouring charges' structures, and then in HSE06 (450 eV) from the best of those, at the k-point (¼, ¼, ¼), with Γ too for the band edges. Spin–orbit coupling and zero-point motion are left out. Charged cells have Kumagai and Oba's correction, and vertical levels that of Gake et al., both in our own code, with the film's dielectric constants from perturbation theory in r²SCAN, at Γ in one to three of its cells.", "known_error": "In our tests, mostly on vacancies, H and main-group guests in oxides and nitrides, a site's thermodynamic level in HSE06 moved by 0.05 eV in VASP at the same structures (root mean square), by 0.2 in a cell four times as large, and by 0.2 with 60% more starts, which moved a mean of six sites by 0.1. Most hardly moved, and a few by 1 eV or more. Those starts moved HSE06's vertical levels by 0.4 eV, and formation energies in both HSE06 and r²SCAN by 0.2, apart from two sites in Si₃N₄. Where we compared them, HSE06's gaps of such cells lay from about 1.5 eV under measured ones (SiO₂ and AlN) to about 1 over (Nb₂O₅), so whether a level near an edge is in a real film's gap isn't settled.", "check_against_measurements": "In HSE06, eleven vertical levels in amorphous oxides were 0.9 eV from measured absorption, photoemission and detrapping energies (root mean square), which misses our bar of 0.6, though an absorption also has the attraction that these leave out. The error in a change was 1.2 eV, against 2.1 for predicting none. HSE06's thermodynamic levels in two silicate glasses failed against redox potentials in melts: under 80% of pairs were in order, and changes were worse than predicting none. A melt compensates each charge and these cells don't, and the errors follow the defect's charge, by about 1 eV for each unit.", "definitions": "A level is the Fermi level at which two relaxed charges are equal in energy, whatever barrier lies between them. A vertical level keeps the atoms of its first charge, and has no attraction between electron and hole. Each method's edges are its own highest filled and lowest empty levels of the same cell with nothing added. They can be tail states, and they and the film's own traps can lie on the miscoordinated atoms that a fast quench leaves. U is the level at which a charge gains an electron less that at which it loses one. It is given only at sites where every carrier is on or beside the defect, and the spin on the Zr changes in both steps with no bond between anions made or broken, so its mean needn't be the difference of the mean levels. A carrier counts as spread if under about half of it lies in a sphere of 15 atoms' volume. So small a cell can't hold a shallow, hydrogen-like state. A state with no unpaired electron is spin-restricted. Each method has its own state of each charge, which is the lowest that it found, except that one with a spread carrier has to be 0.7 eV lower to count, and one with a carrier trapped elsewhere 0.5 eV. Charges that weren't tried can be lower, as the film itself can trap further carriers. A bond is any contact within 0.45 Å of the covalent radii's sum that no third atom bridges at over 80°. Formation energies have the Fermi level at the method's own valence edge, and exchange atoms with ω-Zr and Ge. They leave out what the glass itself gained, where undoing the defect shows a gain. If the Zr held all the change, its formal valence would be the charge plus 4. An atom's spin or share is that in its Voronoi cell.", "charges_tried": ["+1", "0", "−1"], "site": "3 of 6", "place_angstrom": [6.32, 7.17, 9.45], "bonds_of_the_Ge_that_was_there_in_r2scan": "O at 1.73, O at 1.73, O at 1.74, O at 1.76 Å", "the_host_cells_atoms_by_number_of_bonds_in_r2scan": {"Ge": {"4": 36}, "O": {"2": 72}}, "structure_before_relaxing_made_from_the_r2scan_host": {"lattice_angstrom": [[11.871, 0.337, -0.143], [0.337, 11.503, -0.163], [-0.143, -0.163, 11.832]], "positions_angstrom": {"Ge1": [6.49, 5.72, 2.57], "Ge2": [10.63, 5.95, 10.09], "Ge3": [8.64, 4.11, 6.23], "Ge4": [8.66, 0.97, 2.35], "Ge5": [1.53, 6.76, 9.7], "Ge6": [4.38, 7.47, 6.93], "Ge7": [0.75, 2.35, 8.6], "Ge8": [7.07, 1.89, 9.2], "Ge9": [2.0, 2.02, 1.75], "Ge10": [11.28, 3.76, 1.53], "Ge11": [10.43, 9.79, 6.23], "Ge12": [10.94, 9.11, 3.03], "Ge13": [4.74, 0.14, 9.96], "Ge14": [5.95, 2.52, 6.36], "Ge15": [2.96, 2.74, 10.77], "Ge16": [10.2, 1.43, 7.1], "Ge17": [7.87, 9.61, 2.32], "Ge18": [10.35, 2.69, 4.35], "Ge19": [2.46, -0.08, 8.07], "Ge20": [8.98, 5.79, 0.71], "Ge21": [9.36, 3.16, 10.89], "Ge22": [9.09, 7.11, 7.65], "Ge23": [11.99, 11.28, 1.02], "Ge24": [1.17, 9.81, 10.39], "Ge25": [5.7, 9.36, 11.66], "Ge26": [5.48, 4.32, 10.56], "Ge27": [6.53, 2.87, 1.51], "Ge28": [1.08, 4.96, 7.02], "Ge29": [4.41, 2.28, 3.77], "Ge30": [5.75, 7.99, 4.33], "Ge31": [1.73, 9.08, 6.42], "Ge32": [0.99, 6.77, 4.46], "Ge33": [3.48, 6.62, 2.73], "Ge34": [3.84, 4.47, 5.81], "Ge35": [3.2, 8.12, 0.17], "O36": [11.49, 7.48, 3.33], "O37": [11.06, 1.67, 5.58], "O38": [2.1, 1.61, 7.77], "O39": [6.76, 9.13, 3.55], "O40": [5.52, 8.43, 6.01], "O41": [2.46, 7.19, 1.43], "O42": [9.08, 2.77, 7.31], "O43": [4.82, 8.44, 0.72], "O44": [2.28, 10.72, 6.39], "O45": [10.09, 0.27, 1.73], "O46": [4.38, 3.99, 4.21], "O47": [9.88, 4.24, 5.01], "O48": [7.93, 7.46, 8.9], "O49": [0.08, 3.75, 7.76], "O50": [7.67, 6.58, 1.54], "O51": [3.05, 7.05, 10.5], "O52": [8.33, 4.36, -0.11], "O53": [6.54, 6.42, 4.16], "O54": [0.44, 5.8, 10.69], "O55": [4.79, 3.66, 7.03], "O56": [0.74, 8.33, 9.57], "O57": [7.11, 3.57, 5.57], "O58": [8.68, 1.9, 9.9], "O59": [10.59, 2.71, 0.29], "O60": [4.82, 10.84, 11.33], "O61": [4.43, 10.92, 8.32], "O62": [7.86, 1.84, 1.06], "O63": [2.23, 5.81, 3.68], "O64": [4.19, 7.98, 3.56], "O65": [1.06, 0.57, 1.58], "O66": [0.29, 6.03, 5.89], "O67": [5.19, 6.67, 8.23], "O68": [9.32, 8.48, 6.59], "O69": [6.66, 1.46, 7.54], "O70": [6.44, 0.49, 10.02], "O71": [2.78, 1.84, 3.31], "O72": [0.3, 9.51, 2.17], "O73": [10.33, 5.21, 1.71], "O74": [7.35, 9.62, 0.65], "O75": [1.84, 11.0, 9.33], "O76": [2.95, 8.32, 7.47], "O77": [11.46, 2.91, 3.05], "O78": [10.56, 6.72, 8.52], "O79": [6.13, 5.95, 10.69], "O80": [3.72, 4.3, 10.41], "O81": [9.85, 11.31, 6.92], "O82": [3.98, 1.7, 9.82], "O83": [1.92, 5.91, 8.23], "O84": [11.67, 10.81, 11.13], "O85": [1.7, 8.34, 4.85], "O86": [10.59, 10.02, 4.5], "O87": [3.21, 2.17, 0.51], "O88": [3.9, 6.21, 5.83], "O89": [6.46, 3.53, 9.34], "O90": [1.13, 3.53, 1.41], "O91": [9.57, 6.65, 11.31], "O92": [7.99, 11.25, 2.85], "O93": [11.98, 9.39, 6.93], "O94": [5.69, 3.48, 0.15], "O95": [11.3, 1.53, 8.46], "O96": [8.88, 1.99, 3.73], "O97": [5.07, 1.51, 5.2], "O98": [4.82, 5.72, 2.0], "O99": [5.89, 8.75, 10.04], "O100": [9.41, 8.8, 2.23], "O101": [2.19, 4.01, 6.08], "O102": [1.3, 2.78, 10.2], "O103": [5.44, 1.89, 2.43], "O104": [2.25, 9.48, 11.74], "O105": [10.28, 4.25, 9.87], "O106": [7.13, 4.12, 2.59], "O107": [8.41, 5.7, 6.88], "Zr108": [6.32, 7.17, 9.45]}}, "gap_in_hse06_ev": 5.15, "gap_in_r2scan_ev": 3.84, "levels": [{"charges": "+1/0", "above_valence_edge_in_hse06_ev": 0.5, "below_conduction_edge_in_hse06_ev": 4.65, "above_valence_edge_in_r2scan_ev": -0.23, "notes_on_hse06": ["Here the spin changes on the atoms beside the Zr, and hardly on the Zr itself."]}, {"charges": "0/−1", "above_valence_edge_in_hse06_ev": 5.51, "below_conduction_edge_in_hse06_ev": -0.36, "above_valence_edge_in_r2scan_ev": 4.37, "notes_on_hse06": ["Here it lies above the conduction edge, so charge −1 is at best metastable.", "Here a carrier lies mainly on the film's atoms beyond the defect's first neighbours at charge −1, in a trap that the film has anyway or that the defect made."]}], "vertical_levels": [{"from_charge": "+1", "to_charge": "0", "above_valence_edge_in_hse06_ev": 2.14, "below_conduction_edge_in_hse06_ev": 3.01}], "states_in_hse06": [{"charge": "+1", "unpaired_electrons": 1, "carriers": "on or beside the defect", "lowest_of_the_charges_tried_at_fermi_levels": "below 0.50 eV", "formation_energy_in_r2scan_ev": -4.71, "correction_included_in_hse06_ev": 0.37, "bonds_of_the_added_Zr": "O at 1.90, O at 1.90, O at 1.98, O at 2.19, O at 2.36 Å", "atoms_with_most_spin": [{"atom": "O79", "spin": 0.84, "from_the_added_atom_angstrom": 2.2, "bonds": "Ge at 1.83, Zr at 2.19 Å"}, {"atom": "O67", "spin": 0.12, "from_the_added_atom_angstrom": 2.0, "bonds": "Ge at 1.74, Zr at 1.98 Å"}], "other_minima": [{"uncorrected_energy_over_this_in_hse06_ev": 0.14, "unpaired_electrons": 1}, {"uncorrected_energy_over_this_in_hse06_ev": 0.15, "unpaired_electrons": 1}], "unpaired_electrons_tried_in_either_method": [1], "starts": {"HSE06": 4, "r²SCAN": 9}, "largest_force_ev_per_angstrom": 0.046, "relaxed_positions_of_atoms_that_moved_over_0.15_angstrom": {"Ge2": [10.37, 5.9, 9.87], "Ge4": [8.71, 1.05, 2.21], "Ge5": [1.26, 6.8, 9.84], "Ge6": [4.49, 7.53, 7.25], "Ge7": [0.76, 2.25, 8.41], "Ge8": [7.11, 1.69, 9.21], "Ge9": [1.84, 2.01, 1.79], "Ge10": [11.31, 4.01, 1.4], "Ge11": [10.58, 9.82, 6.01], "Ge15": [2.76, 2.49, 10.77], "Ge16": [10.2, 1.42, 6.83], "Ge17": [7.9, 9.88, 2.83], "Ge18": [10.42, 3.01, 4.17], "Ge19": [2.59, -0.09, 7.97], "Ge20": [8.79, 5.74, 0.52], "Ge22": [9.2, 7.13, 7.26], "Ge23": [11.84, 11.36, 0.91], "Ge25": [5.78, 9.48, 12.0], "Ge26": [5.24, 3.94, 10.59], "Ge27": [6.39, 2.85, 1.65], "Ge29": [4.25, 2.31, 3.91], "Ge30": [5.96, 8.07, 4.62], "Ge33": [3.57, 6.85, 2.93], "Ge34": [3.93, 4.48, 6.04], "O37": [10.97, 1.8, 5.29], "O39": [7.1, 9.31, 4.24], "O40": [5.68, 8.39, 6.3], "O41": [2.54, 7.56, 1.72], "O43": [4.89, 8.27, 0.46], "O44": [2.48, 10.69, 6.29], "O45": [9.81, 0.16, 1.25], "O46": [4.37, 3.99, 4.42], "O47": [9.72, 4.38, 4.98], "O48": [8.12, 7.9, 8.38], "O50": [7.54, 6.57, 1.38], "O51": [2.72, 6.85, 10.78], "O52": [8.19, 4.23, -0.14], "O53": [6.74, 6.55, 4.15], "O54": [0.01, 5.96, 10.76], "O55": [4.85, 3.56, 7.19], "O57": [7.06, 3.41, 5.56], "O59": [10.51, 2.81, 0.37], "O60": [4.76, 10.68, 11.27], "O62": [7.57, 1.72, 1.07], "O63": [2.37, 5.93, 3.82], "O64": [4.44, 8.13, 3.76], "O65": [0.63, 0.75, 1.95], "O67": [5.25, 7.25, 8.79], "O68": [9.63, 8.33, 6.09], "O70": [6.47, 0.32, 10.04], "O71": [2.63, 1.98, 3.34], "O72": [0.14, 9.49, 1.87], "O73": [10.39, 5.5, 1.17], "O74": [6.7, 10.15, 1.6], "O75": [1.97, 10.97, 9.21], "O77": [11.59, 3.69, 3.1], "O78": [10.53, 6.58, 8.27], "O79": [5.91, 5.64, 10.63], "O80": [3.51, 4.06, 10.42], "O81": [9.86, 11.3, 6.62], "O83": [1.69, 5.95, 8.39], "O84": [11.86, 11.12, 11.01], "O86": [10.89, 10.09, 4.32], "O87": [2.94, 1.8, 0.46], "O88": [4.24, 6.17, 6.19], "O89": [6.41, 3.28, 9.5], "O90": [1.14, 3.53, 1.17], "O91": [8.9, 6.49, 10.79], "O92": [8.39, 11.49, 3.26], "O93": [12.07, 9.52, 6.88], "O94": [5.44, 3.47, 0.36], "O95": [11.38, 1.39, 8.11], "O96": [9.21, 2.43, 3.09], "O97": [4.89, 1.46, 5.32], "O98": [4.79, 5.84, 2.17], "O99": [6.93, 8.93, 10.83], "O100": [9.27, 8.91, 2.33], "O101": [2.27, 4.14, 6.28], "O102": [1.16, 2.55, 10.09], "O103": [5.32, 1.91, 2.62], "O105": [10.13, 4.19, 9.82], "Zr108": [6.96, 7.36, 9.78]}}, {"charge": "0", "unpaired_electrons": 0, "lowest_of_the_charges_tried_at_fermi_levels": "above 0.50 eV", "formation_energy_in_r2scan_ev": -4.94, "bonds_of_the_added_Zr": "O at 1.93, O at 1.94, O at 1.96, O at 1.99, O at 2.54 Å", "unpaired_electrons_tried_in_either_method": [0], "starts": {"HSE06": 3, "r²SCAN": 10}, "largest_force_ev_per_angstrom": 0.012, "relaxed_positions_of_atoms_that_moved_over_0.15_angstrom": {"Ge2": [10.36, 5.88, 9.91], "Ge5": [1.25, 6.79, 9.82], "Ge6": [4.45, 7.61, 7.2], "Ge7": [0.79, 2.26, 8.42], "Ge8": [7.08, 1.73, 9.26], "Ge10": [11.34, 3.96, 1.39], "Ge11": [10.53, 9.8, 6.02], "Ge12": [10.93, 9.07, 2.87], "Ge15": [2.86, 2.53, 10.75], "Ge16": [10.22, 1.4, 6.87], "Ge17": [7.9, 9.84, 2.78], "Ge18": [10.47, 2.95, 4.18], "Ge19": [2.59, -0.1, 7.94], "Ge20": [8.78, 5.69, 0.53], "Ge22": [9.14, 7.09, 7.32], "Ge23": [11.89, 11.35, 0.91], "Ge25": [5.77, 9.47, 11.99], "Ge26": [5.38, 4.1, 10.7], "Ge27": [6.39, 2.77, 1.65], "Ge29": [4.26, 2.31, 3.93], "Ge30": [5.92, 8.03, 4.57], "Ge33": [3.58, 6.82, 2.86], "Ge34": [3.96, 4.54, 6.01], "O37": [11.01, 1.74, 5.32], "O38": [2.21, 1.58, 7.64], "O39": [7.14, 9.2, 4.18], "O40": [5.6, 8.48, 6.21], "O41": [2.51, 7.48, 1.66], "O43": [4.85, 8.29, 0.51], "O44": [2.45, 10.71, 6.25], "O45": [9.86, 0.14, 1.3], "O46": [4.39, 4.01, 4.39], "O48": [8.02, 7.73, 8.43], "O51": [2.72, 6.88, 10.72], "O52": [8.25, 4.12, -0.04], "O54": [0.03, 5.94, 10.75], "O55": [4.92, 3.65, 7.17], "O56": [0.62, 8.41, 9.61], "O57": [7.1, 3.34, 5.52], "O60": [4.74, 10.65, 11.23], "O61": [4.53, 10.84, 8.24], "O62": [7.59, 1.64, 1.1], "O63": [2.37, 5.93, 3.8], "O64": [4.43, 8.12, 3.66], "O65": [0.72, 0.71, 1.92], "O67": [5.12, 7.36, 8.74], "O68": [9.57, 8.32, 6.17], "O70": [6.45, 0.32, 10.04], "O71": [2.66, 1.99, 3.33], "O72": [0.18, 9.48, 1.9], "O73": [10.4, 5.43, 1.2], "O74": [6.69, 10.16, 1.59], "O75": [1.95, 10.95, 9.17], "O77": [11.63, 3.59, 3.09], "O78": [10.51, 6.55, 8.3], "O79": [6.08, 5.66, 10.81], "O80": [3.63, 4.08, 10.45], "O81": [9.85, 11.3, 6.64], "O82": [3.92, 1.52, 9.81], "O83": [1.68, 5.95, 8.37], "O84": [11.84, 11.1, 11.0], "O86": [10.82, 10.04, 4.32], "O87": [2.99, 1.81, 0.43], "O88": [4.23, 6.23, 6.13], "O89": [6.4, 3.3, 9.52], "O90": [1.17, 3.53, 1.18], "O91": [8.94, 6.47, 10.86], "O92": [8.4, 11.43, 3.27], "O93": [12.04, 9.53, 6.85], "O94": [5.46, 3.31, 0.32], "O95": [11.38, 1.41, 8.16], "O96": [9.22, 2.38, 3.14], "O97": [4.86, 1.49, 5.37], "O99": [6.91, 8.86, 10.86], "O100": [9.29, 8.9, 2.25], "O101": [2.31, 4.15, 6.26], "O102": [1.25, 2.62, 10.07], "O103": [5.34, 1.84, 2.66], "O105": [10.15, 4.16, 9.85], "Zr108": [6.75, 7.24, 9.82]}}, {"charge": "−1", "unpaired_electrons": 1, "carriers": "some trapped elsewhere in the film", "formation_energy_in_r2scan_ev": -0.57, "correction_included_in_hse06_ev": 0.2, "bonds_of_the_added_Zr": "O at 1.93, O at 1.94, O at 1.97, O at 2.04, O at 2.44 Å", "atoms_with_most_spin": [{"atom": "Ge22", "spin": 0.48, "from_the_added_atom_angstrom": 3.3, "bonds": "O at 1.75, O at 1.86, O at 1.86, O at 2.05 Å"}, {"atom": "O107", "spin": 0.16, "from_the_added_atom_angstrom": 3.0, "bonds": "Ge at 1.72, Ge at 2.05 Å"}, {"atom": "O68", "spin": 0.1, "from_the_added_atom_angstrom": 4.6, "bonds": "Ge at 1.71, Ge at 1.86 Å"}], "other_minima": [{"uncorrected_energy_over_this_in_hse06_ev": 0.05, "unpaired_electrons": 1}, {"uncorrected_energy_over_this_in_hse06_ev": 0.2, "unpaired_electrons": 1, "carriers": "some spread over the cell"}], "unpaired_electrons_tried_in_either_method": [1], "starts": {"HSE06": 3, "r²SCAN": 8}, "largest_force_ev_per_angstrom": 0.026, "relaxed_positions_of_atoms_that_moved_over_0.15_angstrom": {"Ge2": [10.38, 5.83, 9.73], "Ge3": [8.37, 3.97, 6.47], "Ge5": [1.23, 6.82, 9.76], "Ge6": [4.47, 7.57, 7.11], "Ge7": [0.84, 2.27, 8.42], "Ge8": [7.14, 1.65, 9.25], "Ge10": [11.26, 4.04, 1.46], "Ge11": [10.6, 9.88, 5.93], "Ge12": [10.98, 9.13, 2.85], "Ge13": [4.81, -0.06, 9.88], "Ge14": [5.83, 2.3, 6.48], "Ge15": [2.93, 2.52, 10.73], "Ge16": [10.25, 1.45, 6.9], "Ge17": [7.92, 9.85, 2.68], "Ge18": [10.3, 3.13, 4.3], "Ge19": [2.64, -0.09, 7.9], "Ge20": [8.77, 5.73, 0.4], "Ge22": [9.14, 6.99, 7.02], "Ge23": [11.9, 11.38, 0.87], "Ge24": [1.25, 9.91, 10.29], "Ge25": [5.85, 9.31, 11.85], "Ge26": [5.45, 4.08, 10.65], "Ge27": [6.41, 2.79, 1.65], "Ge29": [4.26, 2.28, 3.92], "Ge30": [5.9, 8.06, 4.47], "Ge31": [1.83, 9.14, 6.28], "Ge33": [3.56, 6.78, 2.8], "Ge34": [3.93, 4.5, 6.01], "O36": [11.56, 7.5, 3.17], "O37": [11.0, 1.94, 5.37], "O38": [2.26, 1.6, 7.63], "O39": [7.01, 9.29, 4.02], "O41": [2.5, 7.43, 1.58], "O42": [9.04, 2.6, 7.38], "O43": [4.86, 8.26, 0.55], "O44": [2.53, 10.73, 6.19], "O45": [9.88, 0.18, 1.31], "O46": [4.38, 3.96, 4.4], "O47": [9.53, 4.39, 5.21], "O48": [8.17, 7.81, 8.23], "O51": [2.72, 6.91, 10.65], "O52": [8.26, 4.13, -0.09], "O53": [6.68, 6.52, 4.1], "O54": [0.01, 5.93, 10.65], "O55": [4.81, 3.56, 7.19], "O56": [0.61, 8.45, 9.58], "O57": [7.04, 3.21, 5.61], "O58": [8.75, 1.7, 9.99], "O59": [10.56, 2.78, 0.44], "O60": [4.78, 10.47, 11.09], "O61": [4.59, 10.86, 8.15], "O62": [7.62, 1.68, 1.11], "O63": [2.36, 5.9, 3.74], "O64": [4.39, 8.1, 3.59], "O65": [0.72, 0.74, 1.93], "O67": [5.19, 7.27, 8.61], "O68": [9.62, 8.48, 6.01], "O69": [6.6, 1.25, 7.62], "O70": [6.5, 0.25, 10.07], "O71": [2.65, 1.97, 3.32], "O72": [0.19, 9.48, 1.79], "O73": [10.37, 5.51, 1.12], "O74": [6.86, 10.14, 1.34], "O75": [2.02, 10.93, 9.14], "O77": [11.42, 3.86, 3.2], "O78": [10.55, 6.48, 8.14], "O79": [6.17, 5.63, 10.69], "O80": [3.7, 4.06, 10.39], "O81": [9.91, 11.36, 6.58], "O82": [3.96, 1.45, 9.84], "O83": [1.7, 6.01, 8.3], "O84": [11.9, 11.18, 10.97], "O86": [11.0, 10.18, 4.24], "O87": [2.99, 1.88, 0.45], "O88": [4.25, 6.19, 6.06], "O89": [6.44, 3.21, 9.49], "O91": [8.95, 6.43, 10.69], "O92": [8.39, 11.43, 3.23], "O93": [12.11, 9.63, 6.8], "O94": [5.49, 3.33, 0.3], "O95": [11.45, 1.42, 8.16], "O96": [9.18, 2.41, 3.21], "O97": [4.79, 1.41, 5.36], "O99": [6.93, 8.65, 10.71], "O101": [2.26, 4.17, 6.23], "O102": [1.31, 2.62, 10.07], "O103": [5.35, 1.85, 2.66], "O105": [10.23, 4.09, 9.85], "O107": [8.05, 5.32, 7.47], "Zr108": [6.93, 7.12, 9.53]}}]}